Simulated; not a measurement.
{"formula": "BaAs2O6", "space_group": "P-31m", "property": "spin–orbit splittings at the band edges", "method": {"name": "r²SCAN with spin–orbit coupling", "program": "dft", "known_error": "In our tests on 11 semiconductors with no atom heavier than tellurium, r²SCAN's split-off energies were typically 5% under the measured ones (in Carrier and Wei, arXiv:cond-mat/0403409), while its gaps are usually too narrow, and its spin splittings have had only one test against measurement (Sakano et al., arXiv:1205.3005)."}, "notes": ["The bands, and so the gap, were made self-consistent with spin–orbit coupling, with no atom moved.", "The crystal has an inversion, which with time reversal keeps every level twofold, so no band's spins are split.", "Coordinates of k are in the reciprocal axes of the conventional cell.", "The remaining notes are on the crystal's structure and ground state.", "The gap in r²SCAN is typically 20 to 30% too narrow, by our tests."], "values": {"r²SCAN_gap_without_the_coupling_eV": 4.31, "r²SCAN_gap_with_the_coupling_eV": 4.31, "valence_top_at": "near k = (0.33, −0.17, 0.04)", "conduction_bottom_at": "Γ", "valence_spin_splitting_meV": 0, "valence_spin_splitting_coefficient_α_eV_Å": 0, "conduction_spin_splitting_meV": 0, "conduction_spin_splitting_coefficient_α_eV_Å": 0}, "structure": {"cell": {"a": 4.898, "c": 5.867}, "sites": [["Ba", "1a", 0, 0, 0], ["As", "2d", "1/3", "2/3", 0.5], ["O", "6k", 0.3873, 0, 0.3221]], "relaxed_in": "r²SCAN", "starting_structure": "a calculated one from the Open Quantum Materials Database"}, "ground_state": {"method": "r²SCAN", "program": "dft", "energy_above_hull_meV_per_atom": 0, "magnetic_order": "none"}, "notes_on_the_results": {"notes": ["Without the coupling, neither edge is a threefold level that lies clear of the other bands, so no split-off energy is given."]}, "run_times": {"this_property": ["r²SCAN+SOC single point with band energies (9 atoms, 81 k-points, with a search for the band edges over many further k-points): 8 s on 16 vCPUs (AMD EPYC)."]}}